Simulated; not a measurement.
{"material": "amorphous SiO₂/largely crystalline HfO₂ with an oxide layer of 75% Nd and 25% Mo", "family": "dipole layers between amorphous silica and largely crystalline hafnia", "design": {"dopant": "Nd", "codopant": "Mo", "share": 25}, "added_cations_1e14_per_cm2": {"Mo": 1.81, "Nd": 5.44}, "method": "Learned potentials made this structure. NEP89 quenched the two films, and PET-MAD relaxed them, and then, with every mass set to 25 u, melted the middle of the stack at 5000 K, held it at 3200 K for 4.5 ps, cooled it to 1400 K in 9 ps and then to 100 K, and relaxed it. r²SCAN in our DFT code at 500 eV (PAW, Γ point, dipole correction) then relaxed it for up to 12 steps, towards 0.12 eV/Å. Atoms tagged 0 stayed where the potentials put them, and those tagged 2 moved as one body. The undoped stacks' and crystalline oxides' values were calculated beforehand in our DFT code, with the same PAW files. A threshold shift is the vacuum step of a blank, which is the same stack with a layer of HfO₂, less this stack's. The learned potential is poor for open 4f shells, so it melted La in place of Nd, and only the DFT relaxation tells the two apart. There Nd is trivalent, with its 4f electrons held in the core, so their levels are left out of the gap.", "check_against_measurements": "This method missed its check: for six elements, differences between mean shifts were 0.32 V off, where 0.25 was allowed and predicting no change gives 0.44. That supports a large change's direction, and not its size. The other quantities are unchecked. No measured shift was compared for Mo. No measured shift was compared for Nd.", "limits": "There is no silicon channel, gate metal or fixed charge, and the layer was put at the interface by hand. The potentials have no explicit long-range electrostatics. PET-MAD's energies favour large dipoles more than r²SCAN's do, so it probably exaggerates differences between layers. The slab's free faces can set its gap. The melt's height is fixed by an assumed volume for each oxide, which the added thickness mostly repeats.", "note": "This is one small glass. Its step scatters from glass to glass by 0.6 to 1.2 V, depending on the layer, so only the mean of many is a prediction. A state's shares are as our DFT code divides it among the atoms, and another division would give other shares.", "caution": "Some of these results are doubtful; see the notes after them.", "zero_of_the_shifts": "The blank only adds HfO₂ to HfO₂, which should shift nothing, yet its vacuum step lies 0.26 ± 0.05 V from that of the stack with no layer, for an unknown cause. So the zero of these shifts is unsure by about that much, and those from the blank were mostly more negative than the measured ones.", "threshold_shift_of_all_cells_V": {"mean": -0.444, "standard_error": 0.076, "cells": 126, "mean_from_the_stack_with_no_layer": -0.181}, "r2SCAN": {"vacuum_step_hafnia_less_silica_eV": -0.355, "slab_gap_eV": 2.538, "highest_filled_state_shares": {"O": 0.95, "Si": 0.0, "Hf": 0.05, "Mo": 0.0, "Nd": 0.0}, "lowest_empty_state_shares": {"O": 0.39, "Si": 0.0, "Hf": 0.03, "Mo": 0.57, "Nd": 0.02}, "threshold_shift_V": -1.204, "largest_force_left_eV_per_angstrom": 0.114, "dopants": {"Mo": {"effective_coordination_number": 4.25, "oxygen_bond_angstrom": 1.808, "share_of_its_oxygens_on_Si": 0.0, "share_of_its_oxygens_on_Hf": 0.44}, "Nd": {"effective_coordination_number": 5.54, "oxygen_bond_angstrom": 2.39, "share_of_its_oxygens_on_Si": 0.26, "share_of_its_oxygens_on_Hf": 0.56}}, "Si_O_Si_bridges": 46, "oxygens_on_one_Si": 4, "O_O_bonds": 0}, "structure_from_the_learned_potentials": {"cell_angstrom": [10.5, 10.5, 30.0], "elements": "O O Si O O O O Si Si O O Si O O O Si O O Si Si Si O O Si O O O Si O O Si Si O O O O O Si Si O O O Si Si O O Si O O Si O O O O O O O O O Si O Si Si O O O O Si Si O O Si O Hf O Hf O Hf Hf O O Hf Hf O O O O Hf O O O O O O O Hf O Hf O Hf O Hf O O Hf O O Hf O O O Hf O Hf O O O O O Hf O O O Hf O O O O Hf Hf O Hf Hf Hf O O O Hf O O O O O Hf O O O Mo O O Nd O Nd O O O O Nd Nd O Nd O O O O Mo Nd", "tags": "01110100010100111001001000001100110001001010111011101010000110101111011111221112112122221122211211111212211122222222111112111212122112122221122211111111111111111111111", "positions_angstrom": [[2.293, 9.936, 7.269], [7.723, 0.496, 10.202], [4.902, 7.286, 12.138], [2.525, 5.925, 10.507], [10.026, 10.475, 7.474], [0.73, 5.54, 12.312], [7.614, 9.796, 6.165], [3.198, 8.731, 6.674], [0.568, 2.601, 8.742], [4.017, 1.27, 12.608], [9.346, 1.275, 5.377], [3.953, 10.384, 11.668], [1.461, 1.271, 8.75], [9.196, 4.045, 5.509], [5.981, 2.936, 12.192], [6.488, 5.993, 9.874], [6.342, 7.16, 12.878], [6.15, 9.936, 8.321], [1.002, 10.329, 8.168], [7.3, 3.683, 11.637], [3.392, 6.002, 7.551], [3.493, 7.612, 7.827], [7.834, 4.898, 12.586], [0.441, 7.893, 5.874], [5.853, 1.203, 6.359], [0.282, 7.858, 7.516], [1.754, 5.787, 7.617], [6.083, 5.442, 6.816], [7.705, 6.766, 10.662], [5.01, 0.255, 10.497], [0.398, 6.431, 8.326], [9.341, 2.633, 6.298], [6.845, 4.403, 10.236], [3.67, 3.482, 10.932], [2.081, 8.043, 5.602], [0.166, 2.857, 7.2], [4.703, 9.292, 6.193], [2.893, 4.466, 9.867], [6.062, 10.117, 6.704], [10.09, 9.16, 5.293], [3.914, 3.706, 13.588], [6.029, 2.026, 8.82], [3.582, 5.266, 14.157], [9.2, 10.286, 6.069], [0.768, 9.425, 9.486], [1.481, 3.746, 9.435], [0.946, 9.646, 11.058], [9.614, 5.577, 7.73], [10.131, 0.233, 11.483], [4.371, 2.852, 12.262], [9.755, 2.234, 9.63], [6.267, 6.156, 8.259], [3.834, 6.369, 12.975], [4.55, 5.86, 6.349], [2.357, 10.391, 11.356], [10.116, 6.56, 5.362], [7.469, 5.895, 6.043], [5.995, 3.833, 6.82], [8.076, 2.392, 7.278], [6.237, 0.55, 9.493], [4.37, 8.86, 12.138], [9.087, 5.544, 6.154], [9.041, 1.298, 10.718], [3.85, 4.76, 8.52], [1.105, 8.149, 11.686], [9.93, 1.905, 20.624], [5.156, 6.602, 10.653], [1.143, 6.556, 11.185], [6.465, 2.39, 7.302], [8.446, 2.444, 11.781], [0.171, 6.566, 9.878], [7.785, 6.599, 12.315], [2.776, 7.175, 20.369], [8.172, 0.918, 20.601], [4.665, 0.562, 22.698], [8.157, 1.824, 24.276], [4.9, 0.784, 15.777], [0.993, 6.019, 20.537], [2.955, 3.302, 19.292], [6.403, 2.975, 24.705], [4.793, 4.82, 18.918], [6.421, 8.807, 19.302], [9.903, 4.409, 23.174], [9.92, 9.964, 21.091], [4.665, 5.812, 22.692], [9.91, 0.533, 24.651], [1.154, 0.567, 22.693], [4.659, 7.071, 24.274], [1.386, 2.037, 18.908], [8.163, 9.938, 19.204], [9.913, 8.224, 24.703], [8.161, 8.54, 22.89], [4.662, 8.538, 22.885], [6.402, 1.991, 21.006], [9.833, 4.732, 20.873], [4.658, 1.824, 24.277], [6.393, 4.712, 21.057], [4.613, 6.074, 20.502], [9.885, 9.029, 17.233], [6.369, 3.377, 19.501], [0.481, 7.225, 15.799], [1.155, 1.824, 24.275], [10.296, 4.95, 16.854], [1.154, 3.291, 22.884], [1.156, 7.075, 24.27], [2.923, 1.93, 20.877], [8.185, 7.423, 18.757], [9.84, 8.738, 19.483], [6.414, 0.533, 24.648], [4.657, 3.286, 22.882], [2.907, 5.782, 24.636], [9.91, 9.661, 23.177], [8.153, 5.817, 22.693], [2.906, 4.405, 23.171], [8.155, 3.29, 22.886], [1.149, 5.815, 22.69], [7.763, 4.868, 18.832], [3.041, 4.669, 21.012], [7.984, 6.314, 15.949], [9.476, 6.739, 17.131], [2.994, 9.888, 20.998], [2.907, 8.222, 24.702], [4.734, 2.238, 19.062], [4.667, 0.849, 20.63], [1.168, 9.704, 19.204], [6.408, 5.782, 24.65], [9.786, 7.274, 20.895], [6.407, 8.223, 24.707], [3.054, 8.805, 19.199], [6.413, 9.657, 23.179], [8.165, 0.566, 22.695], [1.171, 0.824, 20.551], [8.113, 6.039, 20.52], [6.406, 4.408, 23.176], [2.877, 3.543, 17.168], [9.905, 2.976, 24.703], [2.907, 0.532, 24.644], [8.159, 7.072, 24.278], [2.906, 2.973, 24.702], [1.446, 4.732, 19.064], [6.36, 9.935, 21.021], [1.16, 8.541, 22.88], [9.904, 5.783, 24.646], [2.91, 9.657, 23.177], [2.465, 8.388, 17.119], [7.807, 1.05, 16.141], [6.409, 7.234, 20.657], [0.95, 9.211, 16.325], [6.387, 8.984, 17.064], [4.743, 7.467, 18.781], [2.513, 2.277, 15.479], [7.882, 2.178, 18.954], [2.14, 5.817, 17.021], [2.083, 5.03, 14.726], [9.026, 7.128, 13.101], [4.693, 10.004, 19.056], [0.231, 2.374, 14.677], [9.356, 0.843, 14.251], [6.043, 6.308, 16.995], [4.45, 5.67, 15.464], [10.136, 5.378, 14.205], [6.893, 9.88, 14.315], [0.511, 9.618, 14.644], [0.45, 7.044, 18.715], [1.578, 0.329, 16.629], [6.432, 10.43, 15.891], [9.906, 3.342, 18.677]]}, "structure_after_r2SCAN": {"cell_angstrom": [10.5, 10.5, 30.0], "elements": "O O Si O O O O Si Si O O Si O O O Si O O Si Si Si O O Si O O O Si O O Si Si O O O O O Si Si O O O Si Si O O Si O O Si O O O O O O O O O Si O Si Si O O O O Si Si O O Si O Hf O Hf O Hf Hf O O Hf Hf O O O O Hf O O O O O O O Hf O Hf O Hf O Hf O O Hf O O Hf O O O Hf O Hf O O O O O Hf O O O Hf O O O O Hf Hf O Hf Hf Hf O O O Hf O O O O O Hf O O O Mo O O Nd O Nd O O O O Nd Nd O Nd O O O O Mo Nd", "tags": "01110100010100111001001000001100110001001010111011101010000110101111011111221112112122221122211211111212211122222222111112111212122112122221122211111111111111111111111", "positions_angstrom": [[2.293, 9.936, 7.269], [7.699, 0.505, 10.191], [4.93, 7.401, 12.063], [2.512, 5.979, 10.428], [10.026, 10.475, 7.474], [0.724, 5.463, 12.197], [7.614, 9.796, 6.165], [3.198, 8.731, 6.674], [0.568, 2.601, 8.742], [3.981, 1.377, 12.578], [9.346, 1.275, 5.377], [3.929, 10.473, 11.671], [1.461, 1.271, 8.75], [9.196, 4.045, 5.509], [5.977, 3.017, 12.23], [6.489, 6.033, 9.866], [6.362, 7.231, 12.815], [6.15, 9.936, 8.321], [1.002, 10.329, 8.168], [7.293, 3.736, 11.641], [3.392, 6.002, 7.551], [3.493, 7.612, 7.827], [7.851, 4.949, 12.572], [0.441, 7.893, 5.874], [5.853, 1.203, 6.359], [0.282, 7.858, 7.516], [1.754, 5.787, 7.617], [6.083, 5.442, 6.816], [7.719, 6.793, 10.616], [4.961, 0.318, 10.469], [0.398, 6.431, 8.326], [9.341, 2.633, 6.298], [6.812, 4.439, 10.241], [3.674, 3.555, 10.938], [2.081, 8.043, 5.602], [0.166, 2.857, 7.2], [4.703, 9.292, 6.193], [2.878, 4.497, 9.862], [6.062, 10.117, 6.704], [10.09, 9.16, 5.293], [3.903, 3.858, 13.573], [6.029, 2.026, 8.82], [3.564, 5.465, 14.045], [9.2, 10.286, 6.069], [0.787, 9.442, 9.496], [1.482, 3.745, 9.43], [0.932, 9.658, 11.078], [9.614, 5.577, 7.73], [10.103, 0.27, 11.451], [4.367, 2.947, 12.276], [9.738, 2.254, 9.609], [6.267, 6.156, 8.259], [3.817, 6.471, 12.8], [4.55, 5.86, 6.349], [2.328, 10.428, 11.388], [10.116, 6.56, 5.362], [7.469, 5.895, 6.043], [5.995, 3.833, 6.82], [8.076, 2.392, 7.278], [6.214, 0.556, 9.493], [4.402, 8.966, 12.135], [9.087, 5.544, 6.154], [9.016, 1.313, 10.684], [3.85, 4.76, 8.52], [1.114, 8.15, 11.668], [9.978, 2.459, 20.293], [5.171, 6.727, 10.576], [1.126, 6.561, 11.16], [6.465, 2.39, 7.302], [8.423, 2.466, 11.757], [0.14, 6.596, 9.862], [7.812, 6.66, 12.268], [2.803, 7.728, 19.929], [8.213, 1.473, 20.19], [4.711, 1.152, 22.286], [8.203, 2.414, 23.865], [4.978, 1.207, 15.406], [1.015, 6.634, 20.152], [2.972, 3.831, 18.927], [6.449, 3.565, 24.294], [4.916, 5.414, 18.49], [6.457, 9.361, 18.896], [9.949, 5.0, 22.763], [9.949, 10.521, 20.654], [4.71, 6.402, 22.28], [9.956, 1.124, 24.239], [1.199, 1.157, 22.282], [4.705, 7.662, 23.862], [1.381, 2.568, 18.502], [8.192, 10.506, 18.762], [9.958, 8.815, 24.292], [8.206, 9.13, 22.479], [4.708, 9.129, 22.474], [6.451, 2.561, 20.611], [9.866, 5.315, 20.476], [4.704, 2.414, 23.865], [6.446, 5.291, 20.652], [4.66, 6.634, 20.102], [9.873, 9.502, 16.772], [6.429, 3.934, 19.115], [0.477, 7.594, 15.442], [1.2, 2.415, 23.864], [10.324, 5.371, 16.56], [1.2, 3.881, 22.472], [1.202, 7.665, 23.859], [2.943, 2.456, 20.476], [8.192, 7.987, 18.354], [9.859, 9.299, 19.036], [6.459, 1.124, 24.237], [4.703, 3.876, 22.47], [2.952, 6.372, 24.224], [9.956, 10.252, 22.766], [8.198, 6.408, 22.282], [2.951, 4.995, 22.76], [8.2, 3.88, 22.474], [1.194, 6.405, 22.279], [7.841, 5.456, 18.441], [3.154, 5.222, 20.608], [7.975, 6.613, 15.636], [9.43, 7.167, 16.774], [3.042, 10.433, 20.562], [2.953, 8.812, 24.29], [4.781, 2.817, 18.698], [4.712, 1.401, 20.218], [1.2, 10.217, 18.773], [6.454, 6.372, 24.238], [9.815, 7.871, 20.492], [6.453, 8.814, 24.296], [3.103, 9.352, 18.757], [6.458, 10.247, 22.768], [8.211, 1.157, 22.283], [1.2, 1.343, 20.135], [8.142, 6.632, 20.133], [6.452, 4.999, 22.764], [2.91, 4.046, 16.885], [9.95, 3.566, 24.292], [2.953, 1.123, 24.232], [8.204, 7.662, 23.866], [2.952, 3.564, 24.29], [1.488, 5.283, 18.745], [6.406, 10.512, 20.599], [1.205, 9.132, 22.468], [9.949, 6.373, 24.234], [2.956, 10.248, 22.765], [2.486, 8.763, 16.717], [7.874, 1.428, 15.811], [6.448, 7.821, 20.271], [0.952, 9.539, 15.877], [6.413, 9.386, 16.61], [4.793, 8.028, 18.395], [2.344, 2.73, 15.284], [7.954, 2.756, 18.574], [2.096, 6.287, 16.712], [2.047, 5.257, 14.559], [9.086, 7.186, 12.98], [4.739, 10.568, 18.616], [0.137, 2.903, 14.435], [9.384, 1.166, 14.04], [6.018, 6.759, 16.715], [4.388, 6.031, 15.31], [10.124, 5.393, 14.111], [7.007, 10.377, 13.869], [0.509, 9.973, 14.19], [0.428, 7.537, 18.31], [1.603, 0.672, 16.157], [6.487, 10.843, 15.473], [9.946, 3.958, 18.483]]}, "notes_on_the_results": {"known_limit": "Where our DFT code holds a lanthanide's 4f shell in the core, it uses pslibrary's PAW files with an added f projector. That projector was set by agreement with VASP, so a repeat in VASP isn't wholly independent. "}, "run_times": ["melt and quench of 2 cells with the learned potential PET-MAD, 64 runs (167 atoms): 3,159 to 6,174 s each on 4 vCPUs (AMD EPYC).", "r²SCAN relaxation in our DFT code, 128 runs (167 atoms): 173 to 892 s each on 16 vCPUs (AMD EPYC, Intel Xeon).", "HSE06 single point in our DFT code, 4 runs (167 atoms): 528 to 905 s each on 16 vCPUs (AMD EPYC)."]}